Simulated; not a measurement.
{"formula": "ScSb3Te6", "space_group": "R-3m", "property": "band gap under pressure", "method": {"name": "r²SCAN+rVV10, from cells of slightly less and more volume with the shape and atoms relaxed, at 0 K", "program": "dft", "known_error": "In our tests of r²SCAN on nine mostly stiff crystals without moments, the gap's dE/d ln V was on average 1.0 eV from the measured one and its dE/dP 7 meV per GPa, though a soft crystal's error per GPa can be many times that."}, "notes": ["Its molecules, chains or layers are only weakly bound to one another, so the modulus, and any slope per GPa, is rough.", "The slopes leave out spin–orbit coupling, which can change them.", "The remaining notes are on the crystal's structure and ground state.", "Without spin–orbit coupling, a narrow gap in r²SCAN+rVV10 of a compound of Sb, Te, Hg or Tl can be too wide as well as too narrow."], "structure": {"cell": {"a": 8.486, "c": 31.159}, "sites": [["Sc", "6c", 0, 0, 0.3897], ["Sb", "18h", 0.166, 0.834, 0.9348], ["Te", "3a", 0, 0, 0], ["Te", "6c", 0, 0, 0.2133], ["Te", "9e", 0.5, 0, 0], ["Te", "18h", 0.1575, 0.8425, 0.5524]], "relaxed_in": "r²SCAN+rVV10", "starting_structure": "an ordered model of a disordered alloy, made by putting other elements into a structure from the Materials Project or the Crystallography Open Database and relaxing it with the learned potential PET-OMat"}, "values": {"gap_slope_with_pressure_meV_per_GPa": -93.8, "gap_slope_with_log_volume_eV": 2.59, "least_direct_gap_slope_with_log_volume_eV": 4.59, "hydrostatic_bulk_modulus_GPa": 27.6}, "ground_state": {"method": "r²SCAN+rVV10", "program": "dft", "energy_above_hull_meV_per_atom": 8, "band_gap_eV": 0.7, "band_gap_with_spin_orbit_eV": 0.62, "magnetic_order": "none"}, "notes_on_the_results": {"notes": ["With 2% less and more volume (steps of 0.02 in ln V), and the shape and atoms relaxed, the pressure changes by +0.61 and −0.49 GPa, which is a bulk modulus of 27.6 GPa. Each 1% of volume changes a by 0.17% and c by 0.66%.", "The r²SCAN+rVV10 gap changes by −54 meV when squeezed and by +50 meV when stretched, so dE/d ln V is 2.59 eV and dE/dP is −93.8 meV per GPa.", "The least direct gap changes by −93 meV when squeezed and by +90 meV when stretched, so its dE/d ln V is 4.59 eV and its dE/dP is −166.2 meV per GPa."]}, "run_times": {"this_property": ["r²SCAN+rVV10 relaxation in a fixed cell, 5 runs (20 atoms, 108 k-points): from 18 s (2 steps) to 38 s (5 steps) on 16 vCPUs (AMD EPYC), summing to 2.4 min.", "r²SCAN+rVV10 single point with band energies, 3 runs (20 atoms, 49 k-points, bands at 14 k-points): 12 to 14 s each on 16 vCPUs (AMD EPYC), summing to 39 s.", "Together these used 49 vCPU-minutes."]}}